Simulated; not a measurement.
{"formula": "Sc2Co3Ga4", "space_group": "Fmmm", "property": "magnetocrystalline anisotropy and orbital moments", "method": {"name": "r²SCAN with spin–orbit coupling, in the projected form, by second variation, summed by tetrahedra, without the spins' canting", "program": "dft", "known_error": "On 20 ferromagnetic metals in our tests, given their measured structures and orders, it had the measured easy direction for 16 and the anisotropy constant within a factor of two for 10, but another order can reverse its sign. r²SCAN has no unique form for spins that can tilt. On 60 random magnets with small cells, in the DFT code but with smearing, older PAW data and coarser k-meshes, the spin–orbit part in its multicollinear form, which we trust less, differed from the projected form's by a median of 21%, and had the other sign for 6."}, "notes": ["The anisotropy is for 0 K, and includes the dipolar energy. We haven't tested the orbital moments against measurements.", "The remaining notes are on the crystal's structure and ground state.", "r²SCAN puts the magnetic metals Cr, Fe and Co too low in energy beside many of their compounds, so one that has been made can seem unstable, most of all where that element is among its competing phases.", "r²SCAN can give a metal moments that are too large, or that the real one lacks, and can choose the wrong order."], "structure": {"cell": {"a": 5.076, "b": 8.535, "c": 12.407}, "sites": [["Sc", "8i", 0, 0, 0.3789], ["Co", "4a", 0, 0, 0], ["Co", "8e", 0.25, 0.25, 0], ["Ga", "16m", 0, 0.1635, 0.1677]], "relaxed_in": "r²SCAN", "starting_structure": "a calculated one from the Alexandria database"}, "values": {"anisotropy_constant_MJ_per_m3": 0.53, "anisotropy_energy_meV_per_magnetic_atom": 0.15, "easy_axis": "a", "hard_axis": "c", "direction_is_clear_of_the_k_point_error": true, "orbital_moments_μB": {"spins along a": {"Sc": -0.01, "Co1": 0.081, "Co2": 0.068, "Ga": -0.001}, "spins along b": {"Sc": -0.01, "Co1": 0.07, "Co2": 0.07, "Ga": -0.002}}}, "ground_state": {"method": "r²SCAN", "program": "dft", "energy_above_hull_meV_per_atom": 78, "magnetic_order": "antiferromagnetic"}, "notes_on_the_results": {"notes": ["In the calculated order, spins are parallel out to 5.08 Å, and opposed in all of the Co2–Co2 pairs at 6.20 Å and in none of the Co1–Co2 pairs at 6.53 Å. An element's sites are numbered as they come in the structure. The real crystal's pattern can be another.", "Spin–orbit coupling is added to the collinear state by second variation. In r²SCAN the spin moments within atomic spheres are Sc ±0.19, Co1 ±1.68, Co2 ±1.47 μB.", "The easiest direction is a. Spins along b cost 0.148 meV per magnetic atom more, and along c, the hardest, 0.289. The barrier between the first two is K = 0.53 MJ/m³, to within about 0.01 from the k-points and how they are summed.", "In meV per magnetic atom, the energy along b less that along a is made of +0.144 from spin–orbit coupling in second variation with smearing, +0.006 from removing the smearing and −0.003 from the dipolar fields between the atoms (without a sample's shape). Half the change in each element's spin–orbit energy is Sc +0.004, Co +0.135, Ga +0.003. That splits what two elements cause together equally between them, and would add up to the first part if second order were exact.", "Orbital moments are means over a site's atoms, projected on orthogonalised (Löwdin) atomic orbitals, in second variation, and positive where parallel to the atom's spin.", "The dipolar part is summed over the spin density of the run without spin–orbit coupling. It leaves out each atom's field on itself, taking an atom to be all the points that lie nearest to it.", "In its projected form, r²SCAN sees the spin density only along the direction that is being tested, so a tilt of the spins away from that direction has no exchange field. Symmetry lets the spins cant when they lie along some of these directions. The projected form leaves out the energy of that canting, which can exceed the whole anisotropy, and reverse its sign.", "The finest k-mesh has 1,440 points. The directions' energies are summed on it by tetrahedra, which have no smearing but converge more slowly with the k-mesh. The density, the spin and orbital moments and the elements' shares have a Gaussian smearing of 0.1 eV. The PAW data and the cutoff, of 561 eV, are the defaults of the DFT code."]}, "run_times": {"this_property": ["r²SCAN single point (18 atoms, 180 k-points, spin-polarised): 70 s on 8 vCPUs (Intel Xeon).", "NumPy and SciPy, dipolar sum over the spin density: 14 s on 8 vCPUs (Intel Xeon).", "r²SCAN single point with force-theorem magnetic anisotropy, continued from the converged state (18 atoms, 180 k-points, 1,440-point k-mesh for the non-self-consistent bands, spin-polarised): 9.4 min on 8 vCPUs (Intel Xeon).", "Together these used 86 vCPU-minutes."]}}